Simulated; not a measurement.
{"formula": "La2RhIr3Ga4", "space_group": "P-4m2", "property": "relaxed structure and formation energy", "method": {"name": "r²SCAN", "program": "our DFT code", "known_error": "On alloys and other crystals with few anions or none in our tests, it missed measured formation enthalpies by 0.05 eV per atom and volumes by 1.5% on average. Its competing phases and elements may have used any of our builds. Put on one zero, their energies agreed within 0.13 meV per atom in nine of ten, but about one magnetic run in fifty ended in another state."}, "notes": ["A learned potential took the relaxation's first steps, and DFT finished it. No distortion of lower symmetry was looked for, except any that an order of spins or orbitals brings, so the crystal may be unstable against one.", "The values with spin–orbit coupling rest on a further run, with no atom moved. All the others leave it out. In our tests on six compounds, our DFT code and VASP differed by 0.01 eV per atom on average in the coupling's effect on the formation energy.", "The hull is built from a list of measured and predicted phases of these elements, in the same method. Most of those were relaxed by a learned potential and then loosely by DFT, which in a few left the potential's cell as it was.", "In our tests the cohesive energies of 22 transition metals missed by 0.4 eV per atom on average, and a compound carries its elements' errors in proportion.", "The states at the Fermi level are averaged over about 0.1 eV.", "A label such as Ir1 counts that element's sites, in the structure's order.", "The formation energy is relative to double hcp La, fcc Rh, fcc Ir and α-Ga.", "Our list of phases has no other structure of this formula, so none was compared."], "structure": {"cell": {"a": 4.321, "c": 10.127}, "sites": [["La", "2g", 0, 0.5, 0.2403], ["Rh", "1a", 0, 0, 0], ["Ir", "1b", 0.5, 0.5, 0], ["Ir", "2g", 0, 0.5, 0.6302], ["Ga", "1c", 0.5, 0.5, 0.5], ["Ga", "1d", 0, 0, 0.5], ["Ga", "2g", 0, 0.5, 0.8782]], "relaxed_in": "r²SCAN", "before_relaxation": {"source": "a calculated one from the Alexandria database", "space_group": "P-4m2", "cell": {"a": 4.341, "c": 10.237}, "sites": [["La", "2g", 0, 0.5, 0.2408], ["Rh", "1a", 0, 0, 0], ["Ir", "1b", 0.5, 0.5, 0], ["Ir", "2g", 0, 0.5, 0.6313], ["Ga", "1c", 0.5, 0.5, 0.5], ["Ga", "1d", 0, 0, 0.5], ["Ga", "2g", 0, 0.5, 0.8769]]}}, "values": {"formation_energy_eV_per_atom": -0.846, "energy_above_hull_meV_per_atom": 0, "cohesive_energy_eV_per_atom": 5.45, "band_gap_eV": 0.0, "states_at_fermi_level_per_eV_per_atom": 0.41, "unenhanced_sommerfeld_coefficient_mJ_per_K2_per_mol_of_atoms": 0.97, "density_g_per_cm3": 10.86, "volume_Å3_per_atom": 18.91, "magnetic_order": "none", "formation_energy_with_spin_orbit_eV_per_atom": -0.835, "band_gap_with_spin_orbit_eV": 0.0, "states_at_fermi_level_with_spin_orbit_per_eV_per_atom": 0.43, "dimensions_of_bonding": 3, "is_polar": false, "nearest_neighbours_Å": {"Ir–Ga": 2.49, "Rh–Ga": 2.49, "La–Rh": 3.25}, "neighbours": {"La": "2 Rh at 3.25 Å, 6 Ir (2 at 3.25 and 4 at 3.32 Å) and 8 Ga (4 at 3.28 and 4 at 3.40 Å)", "Rh": "4 Ga at 2.49 Å, 4 Ir at 3.06 Å and 4 La at 3.25 Å [distorted cuboctahedron]", "Ir1": "4 Ga at 2.49 Å, 4 Rh at 3.06 Å and 4 La at 3.25 Å [distorted cuboctahedron]", "Ir2": "5 Ga (1 at 2.51 and 4 at 2.53 Å) and 4 La at 3.32 Å", "Ga1 and Ga2": "4 Ir at 2.53 Å, 4 Ga at 3.06 Å and 4 La at 3.40 Å", "Ga3": "2 Rh at 2.49 Å, 3 Ir (2 at 2.49 and 1 at 2.51 Å) and 4 La at 3.28 Å"}, "lowest_mixture_of_other_formulas": [{"formula": "LaIr2Ga2", "space_group": "P4/nmm", "share_of_atoms": 0.5, "formation_energy_eV_per_atom": -0.823, "structure_is_from": "OQMD"}, {"formula": "LaRhIrGa2", "space_group": "I-4m2", "share_of_atoms": 0.5, "formation_energy_eV_per_atom": -0.864, "structure_is_from": "OQMD"}], "energy_above_that_mixture_meV_per_atom": -3}, "notes_on_the_results": {"notes": ["No lower state came from starting with parallel or opposed spins."]}, "run_times": {"relaxation_and_ground_state": ["The learned potential PET-MAD, first guess at the structure, which DFT may not use (10 atoms): 9 s on 4 vCPUs (AMD EPYC).", "Our DFT code, r²SCAN single point, 8 runs (10 atoms): from 13 s (192 k-points, light settings) to 34 s (192 k-points, spin-polarised, light settings) on 4 vCPUs (AMD EPYC), summing to 3.0 min.", "Our DFT code, r²SCAN single point, 4 runs (20 atoms, spin-polarised, light settings): from 11 s (98 k-points) to 33 s (96 k-points) on 16 vCPUs (AMD EPYC), summing to 84 s.", "Our DFT code, r²SCAN relaxation (10 atoms, 196 k-points, 4 steps): 25 s on 4 vCPUs (AMD EPYC).", "Our DFT code, r²SCAN single point with band energies (10 atoms, 256 k-points, bands at 126 k-points): 16 s on 16 vCPUs (AMD EPYC).", "Our DFT code, r²SCAN single point with density of states (10 atoms, 147 k-points, 1,176-point k-mesh for the density of states): 28 s on 4 vCPUs (AMD EPYC).", "Our DFT code, r²SCAN+SOC single point with density of states (10 atoms, 147 k-points, 1,176-point k-mesh for the density of states): 39 s on 16 vCPUs (AMD EPYC).", "Together these used 53 vCPU-minutes."]}}